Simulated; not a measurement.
{"formula": "Cs2RbKV2O7", "space_group": "C2/m", "property": "orbital make-up of the electronic states", "method": {"name": "r²SCAN, with Löwdin's projections of the states", "program": "our DFT code", "known_error": "In our tests on 61 crystals, our DFT code and VASP agreed within 0.05 eV on a centre and 1 point on a share nine times in ten, but another choice of orbitals often changes a share by 10 to 60% of itself, and typically moves a centre by 0.1 eV, or by 0.3 for an early metal's d and 0.7 for a metal's p."}, "notes": ["Our DFT code projects the states on free atoms' orbitals, made orthogonal by Löwdin's method, and our own script averages over energy, so counts and shares are approximate.", "A shell's centre is the mean energy of the middle 80% of its filled states, over all its element's atoms, and its marks are the means around their 10% and 90% points. Its count includes its share of the bonds, so a formally empty shell has one too.", "What a shell has below the lowest energy that is counted, as in the 2s bands of N, O and F, is left out, so its count can be short.", "Energies are from the valence-band top, and states are counted down to −12 eV, or −17 for Cs 5p, Rb 4p and K 3p. A shell may have gaps between its marks, so its centre is a mean and needn't be a level. Weight in a distant band can pull a mark far out, and the centre too.", "The shares of the highest filled and the lowest empty state are means over any states that are degenerate with them. Those within 0.3 eV can differ, since a flatter band nearby can outweigh that state.", "The rest of the states lies in shells that aren't named, such as most elements' outer s, or in no orbital, as between the atoms. Most metals' empty p shells aren't projected on, so their neighbours' counts and shares take in part of that weight.", "The empty d shell of Cs isn't projected on, so the other atoms' shares take in part of that weight.", "These states are calculated without spin–orbit coupling, which would split Cs 5p and Rb 4p.", "The remaining notes are on the crystal's structure and ground state.", "In a chromate or an alkali metal's vanadate, the gap in r²SCAN can be too wide, as four were by 15 to 23% in our tests."], "values": {"filled_shells": {"Cs 5p": {"electrons_per_atom": 5.9, "centre_eV": -6.17, "lower_mark_eV": -6.4, "upper_mark_eV": -5.4}, "Rb 4p": {"electrons_per_atom": 6.0, "centre_eV": -9.04, "lower_mark_eV": -9.1, "upper_mark_eV": -8.9}, "K 3p": {"electrons_per_atom": 6.0, "centre_eV": -11.51, "lower_mark_eV": -11.6, "upper_mark_eV": -11.4}, "V 3d": {"electrons_per_atom": 3.0, "centre_eV": -2.48, "lower_mark_eV": -3.5, "upper_mark_eV": -1.9}, "O 2p": {"electrons_per_atom": 4.9, "centre_eV": -1.47, "lower_mark_eV": -3.0, "upper_mark_eV": -0.2}}, "shares_within_0.3_eV_of_the_valence_band_top_percent": {"O 2p": 97, "the rest": 2}, "shares_within_0.3_eV_of_the_conduction_band_bottom_percent": {"V 3d": 68, "O 2p": 26, "the rest": 6}, "shares_of_the_highest_filled_state_percent": {"O 2p": 99, "the rest": 1}, "shares_of_the_lowest_empty_state_percent": {"V 3d": 67, "O 2p": 22, "the rest": 11}}, "structure": {"cell": {"a": 10.876, "b": 6.374, "c": 7.635, "beta": 102.39}, "sites": [["Cs", "4i", 0.3233, 0, 0.2951], ["Rb", "2a", 0, 0, 0], ["K", "2c", 0, 0, 0.5], ["V", "4i", 0.3744, 0, 0.7991], ["O", "2b", 0, 0.5, 0], ["O", "4i", 0.2298, 0, 0.8447], ["O", "8j", 0.1045, 0.2834, 0.3179]], "relaxed_in": "r²SCAN", "starting_structure": "a calculated one from the Open Quantum Materials Database"}, "ground_state": {"method": "r²SCAN", "program": "our DFT code", "energy_above_hull_meV_per_atom": 0, "magnetic_order": "none"}, "notes_on_the_results": {"notes": ["The highest energy at which Cs 5p holds most of the states is −6.01 eV, and the next band begins 2.05 eV above that. The highest energy at which Rb 4p holds most of the states is −8.91 eV, and the next band begins 2.35 eV above that. The highest energy at which K 3p holds most of the states is −11.41 eV, and the next band begins 2.25 eV above that."]}, "run_times": {"this_property": ["Our DFT code, r²SCAN single point with density of states (13 atoms, 100 k-points, 800-point k-mesh for the density of states): 29 s on 16 vCPUs (Intel Xeon)."]}}